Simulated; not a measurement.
{"formula": "MgCuAgGa", "space_group": "F-43m", "property": "relaxed structure and formation energy", "method": {"name": "r²SCAN", "program": "dft", "known_error": "On alloys and other crystals with few anions or none in our tests, it missed measured formation enthalpies by 0.05 eV per atom and volumes by 1.5% on average. Its competing phases and elements may have used any of our builds. Put on one zero, their energies agreed within 0.13 meV per atom in nine of ten, but about one magnetic run in fifty ended in another state."}, "notes": ["A learned potential took the relaxation's first steps, and DFT finished it. No distortion of lower symmetry was looked for, except any that an order of spins or orbitals brings, so the crystal may be unstable against one.", "The hull is built from a list of measured and predicted phases of these elements, in the same method. Most of those were relaxed by a learned potential and then loosely by DFT, which in a few left the potential's cell as it was.", "In our tests the cohesive energies of 22 transition metals missed by 0.4 eV per atom on average, and a compound carries its elements' errors in proportion.", "The states at the Fermi level are averaged over about 0.1 eV.", "The formation energy is relative to hcp Mg, fcc Cu, fcc Ag and α-Ga.", "Our list of phases has no other structure of this formula, so none was compared."], "values": {"formation_energy_eV_per_atom": -0.092, "energy_above_hull_meV_per_atom": 89, "cohesive_energy_eV_per_atom": 2.92, "band_gap_eV": 0.0, "states_at_fermi_level_per_eV_per_atom": 0.2, "unenhanced_sommerfeld_coefficient_mJ_per_K2_per_mol_of_atoms": 0.47, "density_g_per_cm3": 7.15, "volume_Å3_per_atom": 15.42, "magnetic_order": "none", "dimensions_of_bonding": 3, "is_polar": false, "nearest_neighbours_Å": {"Cu–Ga": 2.72, "Mg–Ag": 2.72}, "neighbours": {"Mg": "4 Ag at 2.72 Å, 4 Cu at 2.72 Å and 6 Ga at 3.14 Å", "Cu": "4 Ga at 2.72 Å, 4 Mg at 2.72 Å and 6 Ag at 3.14 Å", "Ag": "4 Mg at 2.72 Å, 4 Ga at 2.72 Å and 6 Cu at 3.14 Å", "Ga": "4 Cu at 2.72 Å, 4 Ag at 2.72 Å and 6 Mg at 3.14 Å"}, "lowest_mixture_of_other_formulas": [{"formula": "Mg2Cu6Ga5", "space_group": "Pm-3", "share_of_atoms": 0.464, "formation_energy_eV_per_atom": -0.191, "structure_is_from": "the Materials Project"}, {"formula": "MgAg3", "space_group": "Cmcm", "share_of_atoms": 0.214, "formation_energy_eV_per_atom": -0.13, "structure_is_by_analogy": true}, {"formula": "MgAg", "space_group": "Pm-3m", "share_of_atoms": 0.179, "formation_energy_eV_per_atom": -0.211, "structure_is_from": "the Materials Project"}, {"formula": "MgCuGa2", "space_group": "Cmcm", "share_of_atoms": 0.143, "formation_energy_eV_per_atom": -0.187, "structure_is_by_analogy": true}], "energy_above_that_mixture_meV_per_atom": 89}, "structure": {"cell": {"a": 6.272}, "sites": [["Mg", "4a", 0, 0, 0], ["Cu", "4c", 0.25, 0.25, 0.25], ["Ag", "4d", 0.75, 0.75, 0.75], ["Ga", "4b", 0.5, 0.5, 0.5]], "relaxed_in": "r²SCAN", "before_relaxation": {"source": "a calculated one from the Open Quantum Materials Database", "space_group": "F-43m", "cell": {"a": 6.352}, "sites": [["Mg", "4a", 0, 0, 0], ["Cu", "4c", 0.25, 0.25, 0.25], ["Ag", "4d", 0.75, 0.75, 0.75], ["Ga", "4b", 0.5, 0.5, 0.5]]}}, "notes_on_the_results": {"notes": ["No lower state came from starting with parallel spins."]}, "run_times": {"relaxation_and_ground_state": ["The learned potential PET-MAD, first guess at the structure, which DFT may not use (4 atoms): 14 s on 4 vCPUs (AMD EPYC).", "r²SCAN single point, 4 runs (4 atoms): from 5 s (5×5×5 k-mesh, spin-polarised) to 7 s (8×8×8 k-mesh, spin-polarised, light settings) on 4 vCPUs (AMD EPYC), summing to 22 s.", "r²SCAN relaxation, 2 runs (4 atoms, 4 steps): 9 s (9×9×9 k-mesh) and 17 s (15×15×15 k-mesh) on 4 vCPUs (AMD EPYC).", "r²SCAN single point with band energies (4 atoms, 9×9×9 k-mesh, bands at 132 k-points): 10 s on 4 vCPUs (AMD EPYC).", "Together these used 4.8 vCPU-minutes."]}}